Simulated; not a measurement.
{"property": "core-level binding energies and their shifts (XPS)", "surface": "bare RuAl(110)", "species": "ZnEt2 (diethylzinc), adsorbed whole. Its Zn is bonded to 2 Al and 2 Ru of the surface; 2 of its C are each bonded to 1 Ru of the surface; 2 of its H are each bonded to 1 Ru of the surface.", "structure_from": "r²SCAN+rVV10 in our DFT code relaxed it, after a search with a learned potential. It's the lowest structure found in which the adsorbate stays whole, but the search also met a lower product of a reaction. In that functional it lies at -2.10 eV from the clean slab and the free adsorbate.", "series": ["Core levels after adsorption of ZnEt2 on bare silicides and aluminides, changing the compound"], "slab": "The slab was cut from the bulk crystal, with 4 atomic layers. The lowest 2 are held at the bulk's places. Here its cell has 32 Ru, 32 Al, Zn, 4 C and 10 H in all, on 1.00 nm², which makes 1.00 of the added species per nm².", "definition": "A binding energy is the energy that takes one electron out of that atom's core shell, with the other electrons relaxed and the nuclei held, as in the main line of an X-ray photoelectron spectrum (XPS). It counts from the Fermi level. For a shift from a gas, the clean face's work function is added. A shift is this line less the other, so that a positive one is a higher binding energy. Its initial-state part is the change in the depth of the shell's Kohn–Sham level without a hole, and its final-state part is the rest, which is negative where the hole is better screened. Satellites, multiplets and vibrations are left out.", "method": "Plane-wave PAW DFT in VASP 6.6.1, in r²SCAN, RPBE and PBEsol, all on that one structure, with a cutoff of 450 eV, real-space projectors, Gaussian smearing of 0.15 eV, a Γ-centred 3×3 mesh, and the Coulomb kernel cut off across the vacuum. The PAW files are Ru, Al_GW, Zn, C and H. Each energy is the difference of two self-consistent total energies, with and without the hole (ΔSCF). The hole is spherical and has no spin, and the rest of the core is frozen. The runs have no spin. The electron goes to the Fermi level. Our own classical correction, for a charge and its mirror image with the calculated dipole, takes out the repulsion of the hole's periodic images. Charges are Bader's, from critic2, and count the hole's own. They're only a rough guide to a shift, since a hole makes its atom's basin swell, and the border between two atoms of one element moves easily. So a species' gain of Bader electrons overstates what the hole draws from the slab, most of all where its atom is bonded to the surface. A bond here is a distance within about 0.4 Å of the sum of two covalent radii.", "scale": "The calculation gives only differences, so each functional is made to match one measured line of each element, which no shift depends on: Zn 2p3/2 at 1021.8 eV from the Fermi level in zinc (as given by the X-Ray Data Booklet); C 1s at 290.84 eV in CH4 gas (as given by Wang and Chong, 2025); Ru 3d5/2 at 280 eV from the Fermi level in ruthenium (as given by the X-Ray Data Booklet); Al 2p3/2 at 72.7 eV from the Fermi level in aluminium (as given by Preobrajenski et al., 2021).", "known_errors": "Our lab check was on faces of metals, clean and with atoms or small molecules. r²SCAN missed 19 measured shifts of the substrate's own top atoms by 0.07 eV on average, or 20% of their mean size (RPBE by 0.06 eV and PBEsol by 0.06 eV), and by 0.1 at most, and had the right sign in 15 of the 15 of 0.2 eV or more. It missed 34 binding energies by 0.20 eV on average, or 0.05% (RPBE by 0.26 eV and PBEsol by 0.27 eV), and by 0.7 at most. In a change of those from one species or surface to another it missed by 0.29 eV, or 23% of the changes' mean size. That met our own marks. It had no case like this one, with such a species on this sort of substrate, so these values' errors may be larger. The scale of Zn, Ru and Al is set in a metallic crystal, and carries over to other materials less well. On such scales r²SCAN's binding energies of gases were off from measurements by -0.1 to +0.1 eV for Sn, -1.2 to -0.3 eV for Ti, -1.1 to -0.3 eV for Cr, +0.3 to +0.4 eV for Fe and +0.2 to +0.9 eV for Co (at most 0.3%), and no other element was tested. A distance between such a line and another element's has that error too, and shifts between like compounds should be surer. On the molecules by which we chose the PAW files, r²SCAN's shifts differed on average from those of all-electron PySCF, whose whole core relaxes, by 0.14 eV for Zn (6%; 3 molecules; 0.29 eV in the final-state part alone), 0.05 eV for C (1%; 10 molecules; 0.03 eV in the final-state part alone), 0.34 eV for Ru (5%; 3 molecules; 0.07 eV in the final-state part alone) and 0.15 eV for Al (6%; 6 molecules; 0.09 eV in the final-state part alone). In tests on Al, Cu or Ru, a line moved by 0.02 eV on average and 0.07 at most with the holes twice as far apart, at the same coverage (6 holes, in PBEsol); by 0.01 eV on average and 0.02 at most with a finer k-mesh (6 holes, in PBEsol); by 0.04 eV on average and 0.14 at most with a cutoff of 600 eV and exact projectors (6 holes, in r²SCAN). At the top of a tall species the holes' distance moved one by 0.11 eV. No thicker slab of a metal was tested. No shift of a surface species from a free molecule was checked against measurements, and such a one also has the error of the face's vacuum level. The lines are for this coverage, and include the field of the species in the other cells. In three PBEsol tests outside metals, a quarter of the coverage moved a line by 0.14 to 0.37 eV, or 14 to 27% of the species' change to the vacuum level. A line also depends on its structure: bonds 0.02 Å shorter moved one molecule's Hf 4f by 0.22 eV.", "substrate": {"about": "Its own lines are of a hole in a supercell of 128 atoms of the bulk crystal, at the slab's calculated lattice. The scales' crystals have lattices of their own, so even a pure metal's line can differ a little from the one that sets its scale.", "binding_energy_eV": {"Ru 3d5/2": {"r²SCAN": 278.67, "RPBE": 278.71, "PBEsol": 278.68}, "Al 2p3/2": {"r²SCAN": 71.62, "RPBE": 71.71, "PBEsol": 71.67}}, "clean_face's_work_function_eV": {"r²SCAN": 4.75, "RPBE": 4.58, "PBEsol": 4.8}, "work_function_with_the_species_in_r²SCAN_eV": 4.11}, "lines": [{"line": "Zn 2p3/2", "atom": "Zn1", "which_is": "Zn in ZnEt2, bonded to 2 C, and to 2 Al and 2 Ru of the surface", "atoms_like_it_with_itself": 1, "bond_lengths_ang": {"C": [2.01, 2.01], "surface Al": [2.57, 2.59], "surface Ru": [2.64, 2.65]}, "height_over_the_clean_face's_outermost_heavy_atom_ang": 1.9, "binding_energy_eV": {"r²SCAN": 1021.42, "RPBE": 1021.45, "PBEsol": 1021.47}, "shifts": [{"from": "free ZnEt2's Zn bonded to 2 C", "eV": {"r²SCAN": -2.26, "RPBE": -2.25, "PBEsol": -2.09}, "initial-state_part_in_r²SCAN_eV": 1.18, "final-state_part_in_r²SCAN_eV": -3.44}], "in_r²SCAN": {"bader_charge_without_and_with_the_hole_e": [0.42, 0.67], "species'_gain_of_bader_electrons_with_the_hole": 0.82, "correction_for_the_hole's_images_already_included_eV": -0.01}}, {"line": "C 1s", "atom": "C2", "which_is": "C in ZnEt2, bonded to 2 H, C and Zn, and to Ru of the surface", "atoms_like_it_with_itself": 2, "bond_lengths_ang": {"H": [1.1, 1.13], "C": [1.53], "Zn": [2.01], "surface Ru": [2.46]}, "height_over_the_clean_face's_outermost_heavy_atom_ang": 2.6, "binding_energy_eV": {"r²SCAN": 283.62, "RPBE": 283.72, "PBEsol": 283.82}, "shifts": [{"from": "free ZnEt2's C bonded to 2 H, C and Zn", "eV": {"r²SCAN": -1.09, "RPBE": -1.14, "PBEsol": -1.0}, "initial-state_part_in_r²SCAN_eV": 1.63, "final-state_part_in_r²SCAN_eV": -2.72}], "in_r²SCAN": {"bader_charge_without_and_with_the_hole_e": [-0.35, -1.13], "species'_gain_of_bader_electrons_with_the_hole": 0.62, "correction_for_the_hole's_images_already_included_eV": -0.03}}, {"line": "C 1s", "atom": "C3", "which_is": "C in ZnEt2, bonded to 3 H and C", "atoms_like_it_with_itself": 2, "bond_lengths_ang": {"H": [1.09, 1.1, 1.1], "C": [1.53]}, "height_over_the_clean_face's_outermost_heavy_atom_ang": 3.3, "binding_energy_eV": {"r²SCAN": 284.37, "RPBE": 284.42, "PBEsol": 284.37}, "shifts": [{"from": "free ZnEt2's C bonded to 3 H and C", "eV": {"r²SCAN": -1.25, "RPBE": -1.33, "PBEsol": -1.24}, "initial-state_part_in_r²SCAN_eV": 0.97, "final-state_part_in_r²SCAN_eV": -2.22}], "in_r²SCAN": {"bader_charge_without_and_with_the_hole_e": [0.02, -1.05], "species'_gain_of_bader_electrons_with_the_hole": 0.51, "correction_for_the_hole's_images_already_included_eV": -0.08}}, {"line": "Ru 3d5/2", "atom": "Ru4", "which_is": "surface Ru bonded to H, 6 Al and 4 Ru, and to C and Zn of the species", "atoms_like_it_with_itself": 2, "bond_lengths_ang": {"H": [2.01], "Al": [2.59, 2.6, 2.61, 2.61, 2.68, 2.7], "Ru": [3.03, 3.04, 3.06, 3.15], "species C": [2.46], "species Zn": [2.65]}, "height_over_the_clean_face's_outermost_heavy_atom_ang": 0.2, "binding_energy_eV": {"r²SCAN": 278.96, "RPBE": 278.97, "PBEsol": 278.97}, "shifts": [{"from": "the substrate's own line", "eV": {"r²SCAN": 0.29, "RPBE": 0.26, "PBEsol": 0.28}, "initial-state_part_in_r²SCAN_eV": 0.39, "final-state_part_in_r²SCAN_eV": -0.1}], "in_r²SCAN": {"bader_charge_without_and_with_the_hole_e": [-1.46, -1.33], "correction_for_the_hole's_images_already_included_eV": 0.0}}, {"line": "Al 2p3/2", "atom": "Al5", "which_is": "surface Al bonded to 6 Ru and 3 Al, and to Zn of the species", "atoms_like_it_with_itself": 2, "bond_lengths_ang": {"Ru": [2.44, 2.53, 2.57, 2.57, 2.59, 2.6], "Al": [2.84, 2.85, 2.88], "species Zn": [2.57]}, "height_over_the_clean_face's_outermost_heavy_atom_ang": -0.1, "binding_energy_eV": {"r²SCAN": 71.57, "RPBE": 71.68, "PBEsol": 71.68}, "shifts": [{"from": "the substrate's own line", "eV": {"r²SCAN": -0.05, "RPBE": -0.02, "PBEsol": 0.01}, "initial-state_part_in_r²SCAN_eV": 0.14, "final-state_part_in_r²SCAN_eV": -0.19}], "in_r²SCAN": {"bader_charge_without_and_with_the_hole_e": [1.77, 0.3], "correction_for_the_hole's_images_already_included_eV": 0.0}}], "agreement_of_the_functionals": {"shifts_whose_sign_they_agree_on": 4, "shifts_whose_sign_they_disagree_on": 0, "other_shifts_within_0.1_eV_of_zero_in_one_or_more": 1, "their_mean_span": "0.10 eV, or 10% of the shifts' mean size"}, "clean_face's_top_atoms'_binding_energies_in_r²SCAN_eV": ["Ru bonded to 6 Al and 4 Ru, 0.0 Å deep: 278.53", "Al bonded to 6 Ru and 4 Al, 0.0 Å deep: 71.71", "Al bonded to 8 Ru and 6 Al, 2.1 Å deep: 71.68", "Ru bonded to 8 Al and 6 Ru, 2.1 Å deep: 278.81"], "structure": {"about": "In Å, with z along the outward normal. The atoms with lines are numbered, and the rest of the species and the slab's nearest atoms follow.", "cell_ang": [[11.907, 0.0, 0.0], [-5.954, 8.42, 0.0], [0.0, 0.0, 21.0]], "atoms": ["Zn1 0.00 0.00 0.00", "C2 -0.20 -1.86 0.73", "C3 -1.51 2.07 1.41", "Ru4 0.03 -2.02 -1.71", "Al5 -1.56 0.01 -2.04", "C -0.15 1.86 0.74", "H -1.58 3.06 1.88", "H -2.33 2.00 0.69", "H -1.69 1.32 2.19", "H 0.68 1.85 1.45", "H 0.09 2.79 0.15", "C -1.57 -2.05 1.37", "H -2.38 -1.97 0.63", "H -1.67 -3.03 1.84", "H -1.78 -1.29 2.14", "H 0.61 -1.87 1.47", "H 0.04 -2.79 0.14", "Ru 0.04 2.02 -1.71", "Ru -2.97 0.00 -4.03", "Ru 0.05 0.00 -3.99", "Ru -2.99 -2.12 -1.90", "Ru -2.99 2.14 -1.91", "Al 1.64 -0.01 -2.00", "Al -1.43 -4.17 -1.92", "Al 1.50 -4.16 -1.91", "Al -1.43 -2.10 -3.96", "Al 1.52 -2.10 -3.96", "Al -1.43 2.10 -3.96", "Al -4.43 -4.26 -1.91", "Al -4.44 0.00 -1.91", "Al 4.54 -4.25 -1.92", "Ru 3.08 -2.14 -1.91", "Ru 0.05 -4.19 -3.99"]}, "run_times": ["the ground state of a slab in VASP, in PBEsol and then RPBE and then r²SCAN (79 atoms): 1,272 s on 16 vCPUs (AMD EPYC).", "a core hole of a slab in VASP, in PBEsol and then RPBE and then r²SCAN, 5 runs (79 atoms): 919 to 1,374 s each on 16 vCPUs (AMD EPYC)."]}